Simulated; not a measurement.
{"property": "binding of a point defect to a dislocation", "host": "ZnTe", "host_structure": "zinc-blende", "dislocation": "30° Shockley partial", "burgers_vector": "1/6⟨112⟩, 2.50 Å long", "line": "⟨110⟩", "glide_plane": "{111}", "core": "Zn core", "form": "glide set, unreconstructed", "defect": "Te vacancy", "series": ["Substitutes for Te, and its vacancy, at the 30° Shockley partial (Zn core) in ZnTe, by defect", "Te vacancy at the dislocations of ZnTe, by dislocation"], "definition": "The defect's energy in the perfect crystal less that at its best place found at the core, each over the same cell without it, so that a positive value means attraction. The defect is defined by the atoms added and removed, and may take any shape. The main value has the Fermi level at the middle of each method's own gap, and on each side the charge that HSE06 makes stable there, among those found. The cores' own bands keep their filling.", "cell": "A periodic cell of 576 atoms, 17.3 Å long along the line, has two straight dislocations of opposite sign, joined by a ribbon of intrinsic stacking fault. Each lies 21 Å from the nearest other, and the cell was strained to cancel its mean stress, except along the line. The two cores are chemically unlike, and can carry opposite charges, which shifts each one's electrostatic potential. One dislocation takes the defect.", "method": "Plane-wave PAW DFT in our DFT code, at 0 K, with no vibrations or spin–orbit coupling. Every run has a cutoff of 330 eV (the middle of its fade, and below the program's default for many elements), with our DFT code's larger frozen core for Te, and Gaussian smearing of 0.01 eV. r²SCAN relaxed the structures, at its own lattice. The values in HSE06 and a dielectric-dependent r²SCAN hybrid (12.7% exact exchange, which is 1/ε∞ in r²SCAN) are single points on those. Each supercell's energy follows our DFT code's search for lower electronic states, magnetic ones included. The reference is a perfect supercell of 576 atoms with the same length along the line. Forces are under 0.02 eV/Å, at the k-point (¼, ¼, ¼). Charged cells have Kumagai and Oba's correction, with r²SCAN's static permittivity (a mean of 10.5), and the two cells are aligned by the potential at the atoms farthest from the cores. A charge counts only where our own test finds its carriers bound to the defect, and not spread through the cell or along a core. A carrier that only a hybrid's own relaxation would trap is missed.", "search": "At the core the learned potential PET-MAD made 57 relaxations, from unlike sites and from random leaps. At each charge of the main search another learned potential relaxed 37 starts. In 128 more in all, a neighbour had filled the vacancy. DFT relaxed 52 structures: the lowest of those and some sites picked for their strain or bonding, and at other charges its own lowest and some with a bond opened, and some for their likeness to the crystal's best. The perfect crystal was searched likewise, with 23 in DFT.", "known_errors": "This kind of calculation missed its small check against measurements. In Si, r²SCAN binds neutral O 44% and neutral B 90% more strongly than measured, and neutral Au 53% more weakly, though measurements average over sites. A weaker check of sites, mostly against images of nitride alloys, passed with 9 of 10: in eight cases in GaN, AlN and diamond (four from one experiment) r²SCAN puts the solute on the observed side of the core, as its size alone would, and in GaN it picks the dislocation that gathers more Al, but not the one that gathers more Mg. Binding energies in other hosts, and the charge levels, are unchecked. In 15 repeats, a cell with 1.8 times the atoms changed r²SCAN's binding by 0.025 eV (3%) on average, and by up to 0.08 eV (20%) for a charged dopant in GaAs. In 5, a longer line changed it by 0.016 eV (1%) on average. In 29 random cases, two searches from different seeds, one twice as wide and neither with exchanges of atoms, gave main values within 0.05 eV in 25. For a vacancy and an interstitial in SiC they differed by 0.6 and 0.7 eV (19 and 66%). In 6 cases the energy at some charge differed by over 0.1 eV, so the other charges and the levels are less sure. On 67 bindings in 14 semiconductors, r²SCAN in VASP differed by 0.024 eV (2%) on average, and at most by 0.18 eV (43%), for Cu in InP. That leaves out five in which VASP ended in another spin state, and those in which it gave no value. In 58 tests of r²SCAN, PBEsol and RPBE on small cells, these settings gave forces within 0.5% of those at 600 eV with the default cores.", "doubts": ["A charged defect's binding here includes the electrostatic potential of a charged line, which depends on the distance to the other core, and in a real crystal on its screening.", "Some of these results are doubtful; see the notes after them."], "charge": {"at_the_core": -2, "in_the_perfect_crystal": 0}, "binding_energy_eV": {"r²SCAN": 1.13, "HSE06": 0.9, "dielectric-dependent r²SCAN hybrid": 1.04}, "agreement": "All find attraction. They span 0.23 eV, or 22% of their mean size.", "by_charge": {"+2": {"r²SCAN at the core": "4 Zn + 1 Te at 3.33–4.08 Å from the defect's middle, 0.0 μB, but not stable while the clean core is neutral, so the core itself may hold these carriers", "r²SCAN in the perfect crystal": "4 Zn at 3.31 Å from the defect's middle, 0.0 μB"}, "+1": {"r²SCAN at the core": "4 Zn + 1 Te at 3.32–4.09 Å from the defect's middle, 1.0 μB, but not stable while the clean core is neutral, so the core itself may hold these carriers", "r²SCAN in the perfect crystal": "1 Zn at 2.32 Å from the defect's middle, 1.0 μB"}, "0": {"r²SCAN at the core": "2 Zn at 1.38–2.11 Å from the defect's middle, 0.0 μB", "r²SCAN in the perfect crystal": "2 Zn at 1.83–1.92 Å from the defect's middle, 0.0 μB", "binding_eV": {"r²SCAN": 0.79, "HSE06": 0.8}}, "−1": {"r²SCAN at the core": "2 Te + 1 Zn at 2.24–2.73 Å from the defect's middle, 1.0 μB", "r²SCAN in the perfect crystal": "1 Zn + 3 Te at 1.96–2.46 Å from the defect's middle, 1.0 μB", "binding_eV": {"r²SCAN": 1.36}}, "−2": {"r²SCAN at the core": "4 Zn at 1.48–2.83 Å from the defect's middle, 0.0 μB", "r²SCAN in the perfect crystal": "4 Zn at 1.76–2.40 Å from the defect's middle, 0.0 μB", "binding_eV": {"r²SCAN": 2.0, "HSE06": 2.03}}, "−3": {"r²SCAN at the core": "1 Zn + 2 Te at 1.81–2.54 Å from the defect's middle, 1.0 μB, but not stable while the clean core is neutral, so the core itself may hold these carriers", "r²SCAN in the perfect crystal": "not calculated"}}, "charge_levels": {"about": "Transitions between the charges that count, in eV above the perfect crystal's valence edge, so with no shallow, hydrogen-like ones. HSE06 has only the charges that r²SCAN makes stable, or nearly so, in or near its gap, at the core or in the crystal. The core's are given only within the window in which the clean core stays neutral, as judged by the clean array's bands and by opening or forming a bond to trap two carriers, with like trials of one.", "r²SCAN": {"crystal's_gap": 1.8, "in_the_perfect_crystal": {"+2/0": 0.77, "0/−2": 1.33}, "window": [0.44, 1.04], "at_the_core": {"0/−2": 0.73}, "binding_eV_with_the_Fermi_level_at_the_window's_ends": [0.13, 1.41]}, "HSE06": {"crystal's_gap": 2.24, "in_the_perfect_crystal": {"+2/0": 1.06, "0/−2": 1.69}, "window": [0.5, 1.39], "at_the_core": {"0/−2": 1.07}, "binding_eV_with_the_Fermi_level_at_the_window's_ends": [-0.33, 1.43]}}, "by_place": {"about": "r²SCAN's binding at each unlike place that it relaxed, with the charge 0 there and in the perfect crystal. A vacancy that hopped has no volume here.", "columns": ["x from the core's middle (Å)", "y", "the clean site's volume (% over the crystal's)", "nearest atoms", "binding (eV)"], "rows": [[0.0, 2.4, -1.9, "2 Zn at 1.38–2.11 Å from the defect's middle", 0.79], [0.0, 1.1, -1.9, "1 Zn + 2 Te at 0.96–2.81 Å from the defect's middle", 0.78], [2.2, -1.0, 3.5, "2 Zn at 1.93–2.35 Å from the defect's middle", 0.72], [2.2, -1.0, 3.5, "1 Zn at 2.44 Å from the defect's middle", 0.64], [0.3, 0.0, null, "1 Zn + 2 Te at 1.65–2.52 Å from the defect's middle", 0.52], [0.0, 2.7, -1.9, "4 Zn at 2.99–3.31 Å from the defect's middle", 0.33], [-5.9, -1.0, 0.1, "4 Zn at 3.24–3.79 Å from the defect's middle", 0.28], [-10.0, 9.4, 0.0, "2 Zn at 1.60–2.12 Å from the defect's middle", 0.02, "between the dislocations"], [3.7, 2.6, 0.2, "4 Zn at 3.15–3.47 Å from the defect's middle", 0.0], [-3.7, 2.6, -0.7, "4 Zn + 1 Te at 3.28–4.06 Å from the defect's middle", -0.06], [3.0, -4.4, 0.3, "3 Zn + 3 Te at 3.42–4.10 Å from the defect's middle", -0.28]]}, "structures_in_r²SCAN": {"about": "Of the main states. Atoms are given in Å from the middle of the defect, with z along the line, and at the core y normal to {111}. The crystal's nearest neighbours are 2.65 Å apart.", "clean_core": {"period_ang": 4.32, "in_8.65_ang_of_line": {"rings_of_3_4_5_or_7_atoms": {}, "atoms_without_their_four_usual_neighbours": {"Zn bonded to 3 Te": 2}}, "shortest_and_longest_bonds_ang": {"Zn–Te": [2.56, 2.72]}, "least_and_greatest_bond_angle_deg": [93, 125]}, "at_the_core": {"ang_from_the_core's_middle": 2.2, "side": "away from the extra half-plane (stretched)", "clean_site's_Voronoi_volume_percent_over_the_crystal's": 3.5, "clean_site's_neighbours": {"Zn": 4}, "electron's_potential_energy_at_the_clean_site_over_the_far_atoms'_eV": -0.48, "nearest_atoms": "4 Zn at 1.48–2.83 Å from the defect's middle", "ang_off_its_site": 0.6, "host_atoms_that_moved_over_0.3_bonds": 5, "moment_added_to_the_cell_muB": 0.0, "charge_correction_eV": 0.24, "atoms": ["Zn 1.19 0.85 -0.27", "Zn -1.29 0.91 0.25", "Zn 1.15 0.80 2.22", "Zn -1.66 0.75 -2.17", "Zn -0.25 -3.47 0.04", "Te 3.45 -0.20 -1.56", "Te 1.55 3.37 -1.12", "Te -2.00 3.34 1.21", "Te -3.91 -0.17 1.66", "Te 1.03 -3.73 -2.18", "Te 1.07 -3.74 2.27", "Te -0.59 -0.22 -4.48", "Zn 0.39 4.41 1.02", "Te 3.68 -0.22 2.67", "Te 0.09 -0.21 4.58", "Te -2.81 -3.78 -0.18"]}, "in_the_perfect_crystal": {"nearest_atoms": "2 Zn at 1.83–1.92 Å from the defect's middle", "ang_off_its_site": 0.04, "host_atoms_that_moved_over_0.3_bonds": 2, "moment_added_to_the_cell_muB": 0.0, "relaxation_volume_from_the_cell's_pressure_ang3": -14.3, "atoms": ["Zn -0.45 0.81 1.58", "Zn 1.72 0.81 0.33", "Zn 0.01 -3.21 -0.03", "Zn -1.50 1.05 -2.65", "Te -3.43 0.03 2.03", "Te 3.51 0.03 -1.97", "Te 0.02 0.00 4.20", "Te -1.20 3.44 2.10", "Te 2.46 3.45 -0.01", "Te 3.68 0.00 2.12", "Te 1.28 -3.56 2.17", "Te -1.24 3.57 -2.19", "Te -2.54 -3.56 -0.05", "Te -3.78 -0.04 -2.21", "Te 1.27 -3.56 -2.24", "Te 0.02 -0.04 -4.41"]}}, "notes_on_the_results": {"doubts": ["Atoms over two bonds from the defect moved by up to 0.8 Å, so the core has shifted or been rebuilt, and the value holds for one defect in each 17 Å of line."]}, "run_times": ["r²SCAN relaxation of the host alone in the dipole's cell, with a search for lower electronic states, in our DFT code (576 atoms): 57 s on one H100.", "a search of a defect's sites and shapes, with the learned potential PET-MAD, 2 runs (576 atoms): 254 to 295 s each on 16 vCPUs (AMD EPYC).", "r²SCAN relaxation of the defect in the dipole's cell, with a search for lower electronic states, in our DFT code, 52 runs (575 atoms): 54 to 354 s each on one H100.", "relaxations with a learned potential, and not DFT, 18 runs (575 atoms): 3 to 18 s each on one shared H100.", "HSE06 single point of the defect in the dipole's cell, with a search for lower electronic states, in our DFT code, 4 runs (575 atoms): 123 to 127 s each on one H100.", "HSE06 single point of the host alone in the dipole's cell, with a search for lower electronic states, in our DFT code (576 atoms): 124 s on one H100.", "r²SCAN relaxation of carriers that the clean core traps, in the dipole's cell, with a search for lower electronic states, in our DFT code, 6 runs (576 atoms): 71 to 359 s each on one H100.", "HSE06 single point of carriers that the clean core traps, in the dipole's cell, with a search for lower electronic states, in our DFT code, 3 runs (576 atoms): 129 to 148 s each on one H100.", "r²SCAN relaxation of the host after the guest has left, in the dipole's cell, with a search for lower electronic states, in our DFT code, 2 runs (576 atoms): 71 to 76 s each on one H100.", "dielectric-dependent r²SCAN hybrid single point of the defect in the dipole's cell, with a search for lower electronic states, in our DFT code (575 atoms): 182 s on one H100.", "dielectric-dependent r²SCAN hybrid single point of the host alone in the dipole's cell, with a search for lower electronic states, in our DFT code (576 atoms): 190 s on one H100.", "r²SCAN relaxation of the host alone in the perfect supercell, with a search for lower electronic states, in our DFT code (576 atoms): 49 s on one H100.", "r²SCAN relaxation of the defect in the perfect supercell, with a search for lower electronic states, in our DFT code, 23 runs (575 atoms): 55 to 225 s each on one H100.", "HSE06 single point of the defect in the perfect supercell, with a search for lower electronic states, in our DFT code, 3 runs (575 atoms): 134 to 135 s each on one H100.", "HSE06 single point of the host alone in the perfect supercell, with a search for lower electronic states, in our DFT code (576 atoms): 127 s on one H100.", "dielectric-dependent r²SCAN hybrid single point of the defect in the perfect supercell, with a search for lower electronic states, in our DFT code (575 atoms): 189 s on one H100.", "dielectric-dependent r²SCAN hybrid single point of the host alone in the perfect supercell, with a search for lower electronic states, in our DFT code (576 atoms): 191 s on one H100."]}